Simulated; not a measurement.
{"formula": "Ti2Ge", "space_group": "P6_3/mmc", "property": "electric field gradients and quadrupole couplings", "method": {"name": "r²SCAN", "program": "dft", "known_error": "In our tests on 74 crystals, none a known magnet or with a U, 83 quadrupole couplings lay typically 10% from the measured ones, but small ones can be far off, and in four salts with nearly degenerate d orbitals Fe's Mössbauer splittings were mostly 1.6 to 3 times too large."}, "notes": ["The gradients are for atoms at rest. Vzz is the tensor's principal value of largest size. A coupling is the size of eQVzz/h, for the isotope's tabulated quadrupole moment Q (Stone, IAEA, INDC(NDS)-0833, 2021). A site's number counts its element's sites in the structure's order."], "caution": "Some of these results are doubtful; see the notes after them.", "structure": {"cell": {"a": 4.496, "c": 5.355}, "sites": [["Ti", "2a", 0, 0, 0], ["Ti", "2c", "1/3", "2/3", 0.25], ["Ge", "2d", "1/3", "2/3", 0.75]], "relaxed_in": "r²SCAN", "starting_structure": "a calculated one from the Alexandria database"}, "values": {"sites": {"Ti1": {"Vzz_1e21_V_per_m2": -0.03}, "Ti2": {"Vzz_1e21_V_per_m2": 4.51, "asymmetry": 0.0, "Vzz_axis": "along c (towards a neighbouring Ge)", "isotope": "49Ti", "quadrupole_coupling_size_MHz": 26.9, "highest_NQR_line_MHz": 5.77}, "Ge": {"Vzz_1e21_V_per_m2": 2.64, "asymmetry": 0.0, "isotope": "73Ge", "quadrupole_coupling_size_MHz": 12.5, "highest_NQR_line_MHz": 2.09}}}, "ground_state": {"method": "r²SCAN", "program": "dft", "energy_above_hull_meV_per_atom": 63, "magnetic_order": "antiferromagnetic"}, "notes_on_the_results": {"notes": ["At Ge, a coarser mesh of k-points may change the gradient by up to a quarter, or by 0.04 × 10²¹ V/m² where it is small.", "At Ti1 the asymmetry comes out as 0.00, with Vzz along c (towards a neighbouring Ti), and 49Ti's coupling and highest NQR line as 0.154 and 0.033 MHz. Only Vzz is given as a value, and it shows only that the gradient is near zero, since in a metal so small a one may be mostly the k-mesh's noise.", "The gradients are those of the magnetic state, whose order, uneven filling of the orbitals or slight distortion can give a site a gradient or an asymmetry that the structure's symmetry forbids. Where it makes a site's atoms differ, the largest is given. Vzz runs from +4.28 to +4.51 at Ti2 and from +2.18 to +2.64 at Ge. An NQR line leaves out the hyperfine field of that order, which would split it.", "The remaining notes are on the crystal's structure and ground state.", "The crystal lies 63 meV per atom above another structure of this formula, one from Alexandria in space group P-62m.", "Only some starts reach its moments, and DFT often gives such a metal moments that the real one lacks, so this one's may not be real."]}, "run_times": {"this_property": ["r²SCAN single point with electric field gradients, 2 runs (12 atoms, spin-polarised): 18 s (605 k-points) and 43 s (1,176 k-points) on 16 vCPUs."]}}